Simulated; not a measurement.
{"material": "PdSn₃ on ZnO(10-10)", "family": "contacts to zinc oxide and gallium oxide", "design": {"semiconductor": "ZnO", "face": "(10-10)", "contact": "PdSn3"}, "name": "PdSn₃ on ZnO(10-10)", "semiconductor": "ZnO", "semiconductor_face": "(10-10)", "contact": "PdSn3", "contact_structure": "relaxed from COD 1536193", "contact_space_group": "Cmce", "spin": "none, so any magnetic order is left out", "terminating_element": null, "segregated_element": null, "method": "Periodic cells of alternating semiconductor and contact, each with two interfaces and its own orientation of the contact, which takes the strain. The learned potential PET-MAD chose each cell's endings and arrangement. Our DFT code then relaxed all but the semiconductor's middle in r²SCAN (PAW, 480 eV). A barrier joins r²SCAN's Fermi level to the bulk's HSE06 band edges through the electrostatic potential in that middle, with spin–orbit coupling in the valence edge. It and the interface energy are means of the cell's two interfaces. The interface energy is against the bulk semiconductor and the strained contact, whose strain energy is the learned potential's, at the chemical potentials given, which are in the middle of any range that is left free, and against the pure element for any added atoms. That with no reservoir has each cell at the potentials that favour it least, of those that the two crystals allow. A relaxation has settled once its forces are under 0.12 eV/Å and the next step promises under 0.03 eV, or once they are under 0.35 eV/Å and two steps have gained under 0.03 eV.", "check_against_measurements": {"summary": "This method failed its comparison with measurements on such contacts. Against published electron barriers of 28 contacts on ZnO and β-Ga₂O₃, it was 0.57 eV off (root mean square), and 0.28 eV too low on average. The difference between two contacts was 0.75 eV off, which is worse than the 0.25 eV of predicting none, as it makes barriers vary with the metal far more than measured ones do. Compounds and interface energies are unchecked. That comparison came before the search was made to favour stoichiometric faces, and a rerun of most of its cases was still worse than predicting none. The calculated gaps of ZnO and β-Ga₂O₃ are only 2.50 and 4.19 eV, against a measured 3.35 (as quoted in Allen's thesis, University of Canterbury, 2008) and 4.88 (as quoted by Mock et al., Physical Review B 96, 245205, 2017), so hole barriers are probably too low. So these values are this method's, and aren't known to be a real contact's.", "properties": {}}, "notes": ["with one cell, the barrier is that of the arrangement found, and another search could give a different one", "every interface is clean and at 0 K; the search lets the outer 3 to 4 Å of each crystal mix, which for a reactive metal can take up most or all of the contact, as that may be only 11 Å thick", "the search is short and can miss the lowest arrangement, and the barriers have no image lowering or band bending", "the k-mesh is shifted to leave out the zone's centre, so states at a band's very edge aren't sampled; a negative barrier means that the Fermi level lies in the band, and its size is rough", "VASP supplied the band edges' small steps from the k-mesh to the true extrema, and the spin–orbit shift", "in choosing the cells, any more or less O than a stoichiometric face has was priced at whichever end of the semiconductor's range of chemical potentials favours it least"], "caution": "Some of these results are doubtful; see the notes after them.", "electron_barrier_eV": -0.02, "hole_barrier_eV": 2.52, "hse06_band_gap_eV": 2.5, "interface_energy_J_per_m2": 0.86, "interface_energy_with_no_reservoir_J_per_m2": 1.0, "values_are": "means over the cells", "cells_without_a_result": 0, "barrier_standard_error_eV": 0.27, "barrier_standard_error_is": "from the 0.27 eV by which such a contact's cells usually scatter", "chemical_potentials_against_the_elements_eV": {"Zn": -1.64, "O": -1.64, "Pd": -0.6, "Sn": -0.2}, "cells": [{"contact_face": "(201)", "contact_strains_percent": [-0.1, -3.8], "area_angstrom2": 67.7, "formula": "O64Pd14Sn36Zn64", "electron_barrier_eV": -0.02, "hole_barrier_eV": 2.52, "interface_energy_J_per_m2": 0.86, "k_mesh": [4, 4, 1], "largest_force_eV_per_angstrom": 0.045, "relaxation_settled": true, "thickest_mixed_layer_angstrom": 0.0, "contact_atoms": 50, "contact_atoms_over_3.6_angstrom_from_the_semiconductors": 35, "structure_from_the_learned_potential": {"lattice_angstrom": [[-6.478, 0.0, 0.0], [-3.239, -10.451, 0.0], [0.457, 4.751, 39.614]], "species": ["Sn", "Sn", "Pd", "Sn", "Sn", "Pd", "Sn", "Pd", "Sn", "Sn", "Sn", "Zn", "Zn", "O", "O", "Zn", "Zn", "O", "O", "O", "O", "Zn", "O", "Zn", "O", "Zn", "Zn", "Zn", "O", "Zn", "O", "Zn", "O", "Zn", "O", "O", "O", "O", "O", "Zn", "Zn", "Zn", "Zn", "Zn", "O", "Zn", "O", "Zn", "O", "Zn", "O", "Zn", "O", "Zn", "O", "Zn", "O", "Zn", "O", "Zn", "O", "Zn", "O", "Zn", "O", "Zn", "O", "Zn", "O", "Zn", "O", "Zn", "O", "Zn", "O", "Zn", "O", "Zn", "O", "Zn", "O", "Zn", "O", "Zn", "O", "Zn", "O", "Zn", "O", "Zn", "O", "Zn", "O", "Zn", "O", "Zn", "O", "Zn", "O", "Zn", "O", "Zn", "O", "Zn", "O", "Zn", "O", "Zn", "Zn", "Zn", "Zn", "O", "O", "O", "O", "O", "O", "Zn", "O", "Zn", "Zn", "Zn", "O", "Zn", "Zn", "Zn", "O", "O", "O", "Zn", "O", "O", "O", "O", "O", "Zn", "Zn", "Zn", "Zn", "Sn", "Sn", "Sn", "Pd", "Pd", "Sn", "Pd", "Sn", "Sn", "Sn", "Pd", "Sn", "Pd", "Sn", "Sn", "Sn", "Sn", "Sn", "Sn", "Pd", "Pd", "Sn", "Sn", "Sn", "Sn", "Sn", "Sn", "Pd", "Pd", "Sn", "Sn", "Sn", "Sn", "Sn", "Sn", "Pd", "Pd", "Sn", "Sn"], "cartesian_positions_angstrom": [[-4.366, -0.202, -14.925], [-5.198, -3.926, -14.876], [-6.432, -8.124, -14.0], [-4.276, -9.913, -13.748], [-7.236, -5.623, -13.177], [-3.228, -4.499, -12.713], [-4.38, -6.96, -12.563], [-3.313, -0.167, -12.482], [-1.618, -2.342, -12.282], [-4.928, -2.36, -12.2], [-8.284, -8.545, -12.128], [-1.686, -5.273, -10.439], [-4.784, -5.106, -10.397], [-4.822, -7.157, -10.39], [-8.102, -7.29, -10.321], [-1.713, 0.006, -10.304], [-4.806, -0.037, -10.208], [-1.616, -2.018, -10.164], [-4.884, -2.023, -10.062], [-6.49, -4.674, -9.48], [-3.288, -9.861, -9.406], [-6.423, -7.805, -9.391], [-3.196, -4.641, -9.317], [-3.276, -7.863, -9.347], [-6.465, -9.788, -9.238], [-3.222, -2.677, -9.223], [-6.518, -2.714, -9.222], [-6.478, -5.242, -7.523], [-6.466, -7.216, -7.52], [-6.495, -0.012, -7.477], [-3.243, -7.243, -7.501], [-3.234, -5.267, -7.437], [-6.491, -1.998, -7.421], [-3.237, -0.011, -7.384], [-3.234, -1.991, -7.407], [-4.87, -4.612, -6.569], [-1.602, -4.62, -6.558], [-8.124, -9.828, -6.544], [-4.844, -9.821, -6.524], [-8.083, -7.848, -6.556], [-4.865, -7.843, -6.534], [-4.865, -2.63, -6.5], [-1.621, -2.642, -6.482], [-1.616, -5.229, -4.661], [-8.096, -7.21, -4.695], [-4.861, -5.218, -4.667], [-4.858, -7.199, -4.682], [-8.101, -10.442, -4.657], [-4.858, -1.973, -4.662], [-4.855, -10.444, -4.648], [-1.62, -1.972, -4.653], [-3.239, -7.831, -3.74], [-3.239, -9.811, -3.74], [-6.478, -7.831, -3.74], [-6.478, -9.811, -3.74], [-6.478, -2.605, -3.74], [-6.478, -4.585, -3.74], [-3.239, -2.605, -3.74], [-3.239, -4.585, -3.74], [-6.478, -5.218, -1.87], [-6.478, -7.198, -1.87], [-3.239, -5.218, -1.87], [-3.239, -7.198, -1.87], [-6.478, -10.444, -1.87], [-3.239, -1.973, -1.87], [-3.239, -10.444, -1.87], [-6.478, -1.973, -1.87], [-8.097, -7.831, -0.935], [-8.097, -9.811, -0.935], [-4.858, -7.831, -0.935], [-4.858, -9.811, -0.935], [-4.858, -2.605, -0.935], [-4.858, -4.585, -0.935], [-1.619, -2.605, -0.935], [-1.619, -4.585, -0.935], [-4.858, -5.218, 0.935], [-4.858, -7.198, 0.935], [-1.619, -5.218, 0.935], [-8.097, -7.198, 0.935], [-4.858, -10.444, 0.935], [-1.619, -1.973, 0.935], [-8.097, -10.444, 0.935], [-4.858, -1.973, 0.935], [-6.478, -7.831, 1.87], [-6.478, -9.811, 1.87], [-3.239, -7.831, 1.87], [-3.239, -9.811, 1.87], [-3.239, -2.605, 1.87], [-3.239, -4.585, 1.87], [-6.478, -2.605, 1.87], [-6.478, -4.585, 1.87], [-3.239, -5.218, 3.74], [-3.239, -7.198, 3.74], [-6.478, -5.218, 3.74], [-6.478, -7.198, 3.74], [-3.239, -10.444, 3.74], [-6.478, -1.973, 3.74], [-6.478, -10.444, 3.74], [-3.239, -1.973, 3.74], [-4.86, -7.824, 4.675], [-4.858, -9.804, 4.657], [-8.096, -7.821, 4.677], [-8.096, -9.8, 4.65], [-1.623, -2.611, 4.652], [-1.627, -4.593, 4.681], [-4.854, -2.614, 4.649], [-4.851, -4.596, 4.683], [-4.851, -0.014, 6.48], [-1.609, -0.007, 6.495], [-1.666, -5.24, 6.529], [-4.811, -5.241, 6.532], [-4.816, -1.994, 6.535], [-1.632, -1.989, 6.538], [-4.88, -7.218, 6.577], [-8.097, -7.217, 6.58], [-6.478, -4.615, 7.384], [-3.223, -9.791, 7.393], [-6.464, -2.641, 7.378], [-6.476, -9.834, 7.419], [-3.223, -2.651, 7.488], [-3.252, -7.812, 7.5], [-6.488, -7.862, 7.518], [-3.237, -4.629, 7.581], [-6.48, -5.338, 9.147], [-6.422, -0.035, 9.196], [-3.232, -0.084, 9.222], [-6.425, -1.99, 9.222], [-3.294, -7.172, 9.397], [-3.196, -2.064, 9.423], [-3.23, -5.185, 9.506], [-6.518, -7.282, 9.484], [-4.836, -9.875, 10.081], [-8.054, -9.84, 10.157], [-1.477, -4.573, 10.293], [-4.99, -4.617, 10.289], [-4.866, -2.578, 10.321], [-1.493, -2.568, 10.319], [-8.215, -7.851, 10.38], [-4.864, -7.885, 10.42], [-6.439, -4.603, 11.949], [-1.608, -0.241, 12.074], [-8.038, -10.283, 12.277], [-6.186, -2.087, 12.514], [-3.468, -8.33, 12.628], [-7.926, -6.827, 13.316], [-6.12, -8.812, 13.471], [-4.802, -6.349, 13.939], [-4.169, -2.748, 14.2], [-0.896, -2.369, 14.934], [-2.903, -0.633, 15.404], [-3.908, -9.472, 15.113], [-2.84, -6.938, 15.915], [-7.186, -8.694, 15.953], [-7.202, -5.127, 15.912], [-4.008, -4.542, 16.683], [-5.165, -1.2, 16.788], [-1.805, -0.545, 17.861], [-5.059, -7.453, 17.598], [-9.372, -9.206, 17.792], [-6.117, -5.086, 18.516], [-8.303, -6.802, 18.662], [-1.806, -3.364, 18.641], [-5.057, -2.677, 19.41], [-7.249, -9.71, 19.562], [-4.027, -9.066, 20.352], [-3.967, -5.593, 20.35], [-6.155, -7.304, 20.489], [-2.912, -3.21, 21.221], [-7.182, -4.891, 21.391], [-0.787, -1.435, 21.212], [-3.964, -0.8, 22.132], [-8.297, -7.868, 22.237], [-4.989, -7.215, 23.047], [-5.042, -3.644, 23.086], [-2.886, -5.455, 23.13], [-6.207, -1.222, 23.682], [-1.903, -2.913, 24.108], [-5.086, -9.982, 24.089]]}, "structure_relaxed_in_r2scan": {"lattice_angstrom": [[-6.478, 0.0, 0.0], [-3.239, -10.451, 0.0], [0.434, 4.839, 39.576]], "species": ["Sn", "Sn", "Pd", "Sn", "Sn", "Pd", "Sn", "Pd", "Sn", "Sn", "Sn", "Zn", "Zn", "O", "O", "Zn", "Zn", "O", "O", "O", "O", "Zn", "O", "Zn", "O", "Zn", "Zn", "Zn", "O", "Zn", "O", "Zn", "O", "Zn", "O", "O", "O", "O", "O", "Zn", "Zn", "Zn", "Zn", "Zn", "O", "Zn", "O", "Zn", "O", "Zn", "O", "Zn", "O", "Zn", "O", "Zn", "O", "Zn", "O", "Zn", "O", "Zn", "O", "Zn", "O", "Zn", "O", "Zn", "O", "Zn", "O", "Zn", "O", "Zn", "O", "Zn", "O", "Zn", "O", "Zn", "O", "Zn", "O", "Zn", "O", "Zn", "O", "Zn", "O", "Zn", "O", "Zn", "O", "Zn", "O", "Zn", "O", "Zn", "O", "Zn", "O", "Zn", "O", "Zn", "O", "Zn", "O", "Zn", "Zn", "Zn", "Zn", "O", "O", "O", "O", "O", "O", "Zn", "O", "Zn", "Zn", "Zn", "O", "Zn", "Zn", "Zn", "O", "O", "O", "Zn", "O", "O", "O", "O", "O", "Zn", "Zn", "Zn", "Zn", "Sn", "Sn", "Sn", "Pd", "Pd", "Sn", "Pd", "Sn", "Sn", "Sn", "Pd", "Sn", "Pd", "Sn", "Sn", "Sn", "Sn", "Sn", "Sn", "Pd", "Pd", "Sn", "Sn", "Sn", "Sn", "Sn", "Sn", "Pd", "Pd", "Sn", "Sn", "Sn", "Sn", "Sn", "Sn", "Pd", "Pd", "Sn", "Sn"], "cartesian_positions_angstrom": [[-4.375, -0.242, -14.931], [-5.239, -3.904, -14.912], [-6.443, -8.1, -13.981], [-4.318, -9.852, -13.725], [-7.206, -5.599, -13.11], [-3.236, -4.466, -12.677], [-4.364, -6.956, -12.565], [-3.35, -0.135, -12.484], [-1.594, -2.296, -12.308], [-4.928, -2.355, -12.218], [-8.288, -8.466, -12.135], [-1.67, -5.251, -10.426], [-4.77, -5.073, -10.412], [-4.822, -7.121, -10.374], [-8.093, -7.265, -10.29], [-1.738, 0.014, -10.324], [-4.814, -0.006, -10.241], [-1.618, -2.004, -10.166], [-4.88, -1.985, -10.059], [-6.474, -4.648, -9.466], [-3.304, -9.845, -9.415], [-6.409, -7.798, -9.395], [-3.182, -4.621, -9.311], [-3.281, -7.845, -9.349], [-6.474, -9.773, -9.236], [-3.223, -2.653, -9.243], [-6.514, -2.68, -9.239], [-6.47, -5.233, -7.54], [-6.464, -7.203, -7.506], [-6.498, -0.001, -7.509], [-3.242, -7.234, -7.489], [-3.229, -5.258, -7.452], [-6.491, -1.985, -7.416], [-3.237, -0.006, -7.408], [-3.233, -1.985, -7.403], [-4.865, -4.604, -6.565], [-1.595, -4.614, -6.554], [-8.127, -9.824, -6.546], [-4.844, -9.816, -6.523], [-8.081, -7.845, -6.564], [-4.865, -7.841, -6.538], [-4.864, -2.621, -6.51], [-1.62, -2.635, -6.492], [-1.615, -5.23, -4.671], [-8.096, -7.21, -4.69], [-4.862, -5.218, -4.678], [-4.858, -7.197, -4.676], [-8.102, -10.44, -4.671], [-4.858, -1.972, -4.657], [-4.854, -10.445, -4.66], [-1.62, -1.973, -4.648], [-3.239, -7.831, -3.74], [-3.239, -9.811, -3.74], [-6.478, -7.831, -3.74], [-6.478, -9.811, -3.74], [-6.478, -2.605, -3.74], [-6.478, -4.585, -3.74], [-3.239, -2.605, -3.74], [-3.239, -4.585, -3.74], [-6.478, -5.218, -1.87], [-6.478, -7.198, -1.87], [-3.239, -5.218, -1.87], [-3.239, -7.198, -1.87], [-6.478, -10.444, -1.87], [-3.239, -1.973, -1.87], [-3.239, -10.444, -1.87], [-6.478, -1.973, -1.87], [-8.097, -7.831, -0.935], [-8.097, -9.811, -0.935], [-4.858, -7.831, -0.935], [-4.858, -9.811, -0.935], [-4.858, -2.605, -0.935], [-4.858, -4.585, -0.935], [-1.619, -2.605, -0.935], [-1.619, -4.585, -0.935], [-4.858, -5.218, 0.935], [-4.858, -7.198, 0.935], [-1.619, -5.218, 0.935], [-8.097, -7.198, 0.935], [-4.858, -10.444, 0.935], [-1.619, -1.973, 0.935], [-8.097, -10.444, 0.935], [-4.858, -1.973, 0.935], [-6.478, -7.831, 1.87], [-6.478, -9.811, 1.87], [-3.239, -7.831, 1.87], [-3.239, -9.811, 1.87], [-3.239, -2.605, 1.87], [-3.239, -4.585, 1.87], [-6.478, -2.605, 1.87], [-6.478, -4.585, 1.87], [-3.239, -5.218, 3.74], [-3.239, -7.198, 3.74], [-6.478, -5.218, 3.74], [-6.478, -7.198, 3.74], [-3.239, -10.444, 3.74], [-6.478, -1.973, 3.74], [-6.478, -10.444, 3.74], [-3.239, -1.973, 3.74], [-4.86, -7.827, 4.689], [-4.857, -9.808, 4.653], [-8.095, -7.824, 4.691], [-8.095, -9.803, 4.644], [-1.624, -2.616, 4.662], [-1.626, -4.597, 4.681], [-4.852, -2.621, 4.658], [-4.851, -4.601, 4.683], [-4.844, -0.024, 6.484], [-1.597, -0.017, 6.503], [-1.659, -5.251, 6.54], [-4.801, -5.252, 6.545], [-4.804, -2.006, 6.532], [-1.627, -2.001, 6.537], [-4.872, -7.23, 6.585], [-8.086, -7.228, 6.587], [-6.47, -4.634, 7.383], [-3.212, -9.803, 7.39], [-6.455, -2.659, 7.388], [-6.468, -9.844, 7.406], [-3.215, -2.671, 7.51], [-3.242, -7.826, 7.527], [-6.479, -7.876, 7.549], [-3.228, -4.646, 7.584], [-6.466, -5.342, 9.166], [-6.398, -0.052, 9.209], [-3.218, -0.105, 9.214], [-6.406, -2.006, 9.212], [-3.268, -7.2, 9.412], [-3.176, -2.085, 9.427], [-3.21, -5.214, 9.545], [-6.495, -7.294, 9.496], [-4.823, -9.893, 10.057], [-8.029, -9.854, 10.147], [-1.462, -4.595, 10.303], [-4.968, -4.644, 10.288], [-4.855, -2.598, 10.341], [-1.466, -2.6, 10.322], [-8.184, -7.876, 10.409], [-4.838, -7.912, 10.438], [-6.39, -4.612, 11.999], [-1.58, -0.222, 12.065], [-7.97, -10.377, 12.264], [-6.21, -2.092, 12.485], [-3.35, -8.413, 12.587], [-7.946, -6.755, 13.411], [-6.11, -8.771, 13.415], [-4.706, -6.384, 13.833], [-4.125, -2.749, 14.165], [-0.905, -2.326, 14.894], [-2.919, -0.579, 15.363], [-3.901, -9.439, 15.102], [-2.945, -6.934, 15.996], [-7.216, -8.666, 15.941], [-7.299, -5.076, 15.93], [-4.116, -4.511, 16.649], [-5.198, -1.178, 16.738], [-1.825, -0.492, 17.828], [-5.152, -7.439, 17.642], [-9.385, -9.193, 17.804], [-6.167, -5.016, 18.526], [-8.385, -6.741, 18.656], [-1.858, -3.308, 18.622], [-5.095, -2.607, 19.379], [-7.297, -9.682, 19.596], [-4.055, -9.038, 20.357], [-3.991, -5.527, 20.338], [-6.2, -7.27, 20.395], [-2.99, -3.125, 21.194], [-7.206, -4.795, 21.353], [-0.828, -1.402, 21.208], [-4.0, -0.738, 22.167], [-8.326, -7.757, 22.224], [-5.011, -7.174, 22.957], [-5.111, -3.615, 23.053], [-2.916, -5.341, 23.089], [-6.256, -1.165, 23.668], [-1.999, -2.778, 24.089], [-5.129, -9.914, 24.13]]}}], "notes_on_the_results": {"notes": ["at electron barriers under 0.37 eV the Fermi level is inside r²SCAN's own conduction band, whose electrons may hold the barrier up", "the search could add or remove atoms at the chemical potentials given, as if from a reservoir, and the interface energy includes what that gained; had the two crystals been their only source, with pure elements left over, the same cells would give 1.00 J/m², or less if those elements reacted in turn"]}, "run_times": ["structure search with the learned potential PET-MAD (178 atoms): 572 s on 16 vCPUs (AMD EPYC).", "r²SCAN relaxation in our DFT code (178 atoms): 405 s on 16 vCPUs (Intel Xeon).", "r²SCAN single point in our DFT code (178 atoms): 2,956 s on 16 vCPUs (Intel Xeon)."]}